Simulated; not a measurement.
{"formula": "Li2GeO3", "space_group": "C2/m", "property": "spin–orbit splittings at the band edges", "method": {"name": "r²SCAN with spin–orbit coupling", "program": "dft", "known_error": "In our tests on 11 semiconductors with no atom heavier than tellurium, r²SCAN's split-off energies were typically 5% under the measured ones (in Carrier and Wei, arXiv:cond-mat/0403409), while its gaps are usually too narrow, and its spin splittings have had only one test against measurement (Sakano et al., arXiv:1205.3005)."}, "notes": ["The bands, and so the gap, were made self-consistent with spin–orbit coupling, with no atom moved.", "The crystal has an inversion, which with time reversal keeps every level twofold, so no band's spins are split.", "Coordinates of k are in the reciprocal axes of the conventional cell.", "The remaining notes are on the crystal's structure and ground state.", "The gap in r²SCAN is typically 20 to 30% too narrow, by our tests."], "structure": {"cell": {"a": 4.943, "b": 8.543, "c": 5.043, "beta": 109.38}, "sites": [["Li", "2a", 0, 0, 0], ["Li", "2d", 0, 0.5, 0.5], ["Li", "4g", 0, 0.3397, 0], ["Ge", "4h", 0, 0.1674, 0.5], ["O", "4i", 0.2142, 0, 0.7246], ["O", "8j", 0.2442, 0.1802, 0.278]], "relaxed_in": "r²SCAN", "starting_structure": "a calculated one from the Open Quantum Materials Database"}, "values": {"r²SCAN_gap_without_the_coupling_eV": 5.29, "r²SCAN_gap_with_the_coupling_eV": 5.29, "valence_top_at": "zone-boundary point k = (0, 1, 0)", "conduction_bottom_at": "Γ", "valence_spin_splitting_meV": 0, "valence_spin_splitting_coefficient_α_eV_Å": 0, "conduction_spin_splitting_meV": 0, "conduction_spin_splitting_coefficient_α_eV_Å": 0}, "measured": ["Measured on Li2GeO3 (Cmc21): optical gap 6.0 eV.", "Measured on Li2GeO3 (phase not stated): optical gap 6.0 eV (approximate value, photoluminescence)."], "ground_state": {"method": "r²SCAN", "program": "dft", "energy_above_hull_meV_per_atom": 0, "magnetic_order": "none"}, "notes_on_the_results": {"notes": ["Without the coupling, neither edge is a threefold level that lies clear of the other bands, so no split-off energy is given."]}, "run_times": {"this_property": ["r²SCAN+SOC single point with band energies (12 atoms, 100 k-points, with a search for the band edges over many further k-points): 8 s on 16 vCPUs (Intel Xeon)."]}}